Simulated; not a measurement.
{"formula": "RuBrF3", "space_group": "Cmmm", "property": "effective masses", "method": {"name": "r²SCAN+rVV10 without spin–orbit coupling or phonons, as the bare bands' conductivity masses, averaged over each edge's carriers at 300 K", "program": "The DFT code and BoltzTraP2 26.3.1"}, "notes": ["A carrier's mass is the harmonic mean over directions.", "The distance to the next band is the least at one k-point, among the states within 0.1 eV of the edge.", "The moments are held in their order, which a real crystal may have lost at 300 K. Another order, even of nearly the same energy, can halve or double a heavy mass.", "Values are capped at 50 mₑ. A heavier mass is only rough, and the interpolation's noise can make it far too light.", "Coordinates of k are in the reciprocal axes of the conventional cell.", "The remaining notes are on the crystal's structure and ground state.", "Without a U, the gap in r²SCAN+rVV10 of a compound with moments on an open d shell can be several times too narrow.", "r²SCAN+rVV10 can choose the wrong magnetic order, or give one to a crystal that really has none."], "caution": "Some of these results are doubtful; see the notes after them.", "structure": {"cell": {"a": 6.771, "b": 7.187, "c": 6.791}, "sites": [["Ru", "4k", 0, 0, 0.2686], ["Br", "4g", 0.2406, 0, 0], ["F", "4h", 0.1898, 0, 0.5], ["F", "8n", 0, 0.2581, 0.279]], "relaxed_in": "r²SCAN+rVV10", "starting_structure": "a calculated one from the Alexandria database"}, "values": {"electron_mass_mₑ": 11, "electron_masses_by_direction_mₑ": {"along a": 7.2, "along b": 8.1, "along c": 45}, "electron_density_of_states_mass_mₑ": 8.7, "effective_density_of_conduction_states_at_300_K_per_cm3": 6.5e+20, "conduction_bottom_at": "zone-boundary point k = (0, 1, 0.5)", "distance_to_the_next_conduction_band_of_its_spin_eV": 0.06, "hole_mass_mₑ": 2.5, "hole_masses_by_direction_mₑ": {"along c": 1.0, "along a": 5.1, "along b": "over 50"}, "hole_density_of_states_mass_mₑ": 8.2, "effective_density_of_valence_states_at_300_K_per_cm3": 5.9e+20, "valence_top_at": "zone-boundary point k = (0.5, 0.5, 0.5)", "distance_to_the_next_valence_band_of_its_spin_eV": 0.04}, "ground_state": {"method": "r²SCAN+rVV10", "program": "dft", "energy_above_hull_meV_per_atom": 21, "magnetic_order": "antiferromagnetic"}, "notes_on_the_results": {"notes": ["Holes, whose edge lies at the zone-boundary point k = (0.5, 0.5, 0.5): 1.00 mₑ along c, 5.14 along a and 260 along b, with a harmonic mean of 2.51. Their density-of-states mass, with all bands and valleys, is 8.23 mₑ. At the edge's own wavevector, the next band of its spin lies 0.50 eV lower. Among the states within 0.1 eV of the edge, that vertical distance falls to about 0.04 eV.", "HSE06 puts the valence top at zone-boundary point k = (0, 1, 0.5), so the holes' masses may differ from these.", "The gap of these bands, 1.39 eV, is well under HSE06's, 2.73, so their edges may be other states than the real ones, or have other shapes.", "The remaining notes are on the crystal's structure and ground state.", "The crystal's relaxation began in space group C2/m with 10 atoms in the primitive cell, and ended within 0.03 Å of the higher symmetry of space group Cmmm.", "The ground state leaves out spin–orbit coupling, which is strong on Ru, and can change or remove the moments, and with them the order and any gap."], "on_the_method": {"known_error": "We have no test on magnets or on bands as narrow as its electrons', whose masses depend strongly on the functional, and whose real carriers often hop as small polarons."}}, "run_times": {"this_property": ["r²SCAN+rVV10 single point with band energies, 6 runs (10 atoms, 256 k-points, spin-polarised): from 12 s (bands at 1 k-point) to 32 s (bands at 320 k-points) on 16 vCPUs (AMD EPYC), summing to 2.4 min.", "BoltzTraP2, band interpolation and Boltzmann transport (10 atoms, 10 bands, 610 irreducible k-points): 10 s on 4 vCPUs (AMD EPYC).", "Together these used 38 vCPU-minutes."]}}